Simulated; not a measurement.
{"formula": "ScRh6P4", "space_group": "P-6", "property": "plasma frequency and Fermi velocity", "method": {"name": "r²SCAN", "program": "The DFT code and BoltzTraP2 26.3.1", "known_error": "In our tests on 28 metals, its plasma frequencies missed the measured ones by 13% in the median and were mostly too high, most of all in the magnets Fe and FeSn, at 1.7 and 2.6 times the measured."}, "notes": ["BoltzTraP2 interpolated the bands from 180 irreducible k-points. The sums over the Fermi surface are at 300 K, without spin–orbit coupling. The plasma frequency is Drude's, unscreened. All electrons are taken to have one mean free path λ, which isn't calculated. Correlations that make electrons heavier are left out."], "caution": "The crystal's structure or ground state is in some doubt; see the notes after the results.", "structure": {"cell": {"a": 6.949, "c": 3.682}, "sites": [["Sc", "1a", 0, 0, 0], ["Rh", "3j", 0.4947, 0.0661, 0], ["Rh", "3k", 0.1737, 0.7842, 0.5], ["P", "1c", "1/3", "2/3", 0], ["P", "3k", 0.3649, 0.1703, 0.5]], "relaxed_in": "r²SCAN", "starting_structure": "a calculated one from the Materials Project"}, "values": {"plasma_frequency_eV": 2.01, "rms_fermi_velocity_1e5_m_per_s": 2.4, "resistivity_times_mean_free_path_1e-16_ohm_m2": 32.4, "lowest_plasma_frequency_eV": 1.38, "highest_plasma_frequency_eV": 2.88, "resistivity_times_mean_free_path_along_best_axis_1e-16_ohm_m2": 16.7, "resistivity_times_mean_free_path_along_worst_axis_1e-16_ohm_m2": 61.1}, "ground_state": {"method": "r²SCAN", "program": "dft", "energy_above_hull_meV_per_atom": 46, "magnetic_order": "none"}, "notes_on_the_results": {"notes": ["The plasma frequency is 1.38 eV in the ab plane and 2.88 along c, with a root mean square of 2.01.", "The resistivity times λ is 61.1 × 10⁻¹⁶ Ω m² in the ab plane and 16.7 along c, with a harmonic mean of 32.4.", "The remaining notes are on the crystal's structure and ground state.", "Learned potentials relaxed some other structures of this formula and put them higher, and DFT didn't calculate them, so one may still be lower."]}, "run_times": {"this_property": ["r²SCAN single point with band energies (11 atoms, 396 k-points, bands at 63 k-points): 40 s on 4 vCPUs (Intel Xeon).", "r²SCAN single point with band energies, 2 runs (11 atoms, 396 k-points): 15 s (bands at 180 k-points) and 56 s (bands at 320 k-points) on 16 vCPUs.", "BoltzTraP2, band interpolation and Boltzmann transport, 2 runs (11 atoms, 4 bands): 2 s (63 irreducible k-points) and 2 s (180 irreducible k-points) on 4 vCPUs (Intel Xeon).", "Together these used 22 vCPU-minutes."]}}